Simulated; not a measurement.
{"formula": "ScMg2Pt9", "space_group": "P4/mmm", "property": "optical response and colour of a metal", "method": {"name": "r²SCAN", "program": "dft", "known_error": "In our tests on 21 metals, its reflectance near 633 nm missed the measured one by 4 percentage points in the median, but by 19 to 28 in copper, TiN and AuAl₂, and in an earlier test by 38 in VN."}, "notes": ["The spectrum is that of independent particles, without local fields or spin–orbit coupling. The free electrons' damping isn't calculated, but taken as 0.1 eV. The transitions between bands are smeared by 0.1 eV, and their lifetimes, which would smooth peaks and dips, are left out.", "A reflectance is a flat surface's at normal incidence, and the colour is that of its mirror reflection in daylight. They and ε are means over polarisations. The film is free-standing and has that mean ε, and the sunlight is AM1.5G. The sphere is far smaller than the wavelength, and a value for a range is a mean over photon energy. The dip is the lowest clear local minimum from 390 to 750 nm, and its place is only rough.", "The lowest plasmon is taken as the first energy at which ε₁ rises through zero with an ε₂ under 2, or under 5 if that zero is sharp. The strongest peak of energy loss can lie far higher. Over 8 eV ε₁ often grazes zero, so the plasmon can be many eV wide, and another zero could have counted. Its energy hasn't been tested against measurement."], "structure": {"cell": {"a": 3.946, "c": 11.826}, "sites": [["Sc", "1a", 0, 0, 0], ["Mg", "2g", 0, 0, 0.3359], ["Pt", "1c", 0.5, 0.5, 0], ["Pt", "2e", 0, 0.5, 0.5], ["Pt", "2h", 0.5, 0.5, 0.3342], ["Pt", "4i", 0, 0.5, 0.1689]], "relaxed_in": "r²SCAN", "starting_structure": "a calculated one from the Alexandria database"}, "values": {"unscreened_plasma_energy_of_free_electrons_eV": 5.38, "least_unscreened_plasma_energy_over_polarisations_eV": 4.63, "polarisation_of_plasmon_and_onset": "across c", "lowest_plasmon_eV": 20.93, "interband_onset_eV": null, "reflectance_percent": {"450 nm": 69, "550 nm": 59, "633 nm": 54, "650 nm": 55}, "permittivity_at_633_nm": {"ε1": 2.8, "ε2": 23}, "dip_in_reflectance": {"wavelength_nm": 610, "reflectance_percent": 54}, "interband_ε2": {"0.5 eV": 49, "0.75 eV": 35, "1 eV": 32, "1.25 eV": 30, "1.5 eV": 26, "2 eV": 23, "3 eV": 13, "5 eV": 7.9}, "colour_CIELAB": {"L*": 82, "a*": -4, "b*": -8, "C*": 9}, "sunlight_absorbed_by_an_opaque_piece_percent": 35, "daylight_through_a_10_nm_film_percent": 14, "width_of_hyperbolic_range_eV": 0.0, "absorption_of_a_small_sphere_in_water_um2_per_um3": {"400 to 700 nm": 11, "700 to 1350 nm": 4.9}, "mean_interband_ε2_from_800_to_2500_nm": 33}, "ground_state": {"method": "r²SCAN", "program": "dft", "energy_above_hull_meV_per_atom": 1, "magnetic_order": "none"}, "notes_on_the_results": {"notes": ["The free electrons' plasma energy is 5.38 eV (5.7 across c and 4.6 along c). The plasmon is given for light polarised across c, where the crystal conducts best. That polarisation's ε₁ first rises through zero at 1.86 eV, but with an ε₂ of 22 that is too damped to count as a plasmon. The lowest zero that is sharp, or has little loss, is the plasmon at 20.93 eV.", "Up to 8 eV, the mean ε₂ of the transitions between bands has a local peak of 40 at 2.4 eV. For light polarised across c, the ε₂ of the transitions between bands is already over 1 at 0.3 eV, the lowest energy that is looked at, so no onset is given. A clear window, in which it stays under 1 just above the plasmon, is looked for only where the plasmon lies under 5 eV.", "At 633 nm, depending on the polarisation, it reflects 53% across c and 56% along c, a contrast of 3 points.", "Between 0.5 and 5 eV, a small sphere of it in water absorbs with its most prominent peak at 1.92 eV, where its cross-section for each volume is 8.6 μm² per μm³ and ε is 1.8 + 22i for the polarisation that absorbs most. By 5 eV that cross-section has risen further, to 68. The sphere's plasmon needs ε₁ near −3.5 and a small ε₂.", "From 1.73 eV to 1.86 eV, ε₁ is negative for one polarisation and positive for another. But to count as hyperbolic it has to be larger in size than ε₂ in both, and no such range is 0.05 eV wide. Within that stretch it comes nearest at 1.82 eV, where ε is −1.3 + 22i across c and 1.3 + 25i along c."]}, "run_times": {"this_property": ["r²SCAN single point with independent-particle optics (12 atoms, 324 k-points, 162-point k-mesh for the optics, 205 bands, k·p interpolation between the k-points): 2.3 min on 4 vCPUs (AMD EPYC)."]}}